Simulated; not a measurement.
{"formula": "K2FeNpO6", "space_group": "Fm-3m", "property": "refractive index and optical absorption", "method": {"name": "r²SCAN+U by independent particles, moved to HSE06's gap, without excitons, local fields, phonons or spin–orbit coupling", "program": "dft", "known_error": "We have no test on magnets, and in our tests on 54 other crystals with direct gaps over 1.2 eV, it missed the refractive index measured below the gap by 3% on average."}, "notes": ["Spin–orbit coupling, which is left out, narrows the band gap by an estimated 0.17 eV, and may move the onsets by as much.", "The onsets share the error of HSE06's gap. In our tests on 44 magnetic insulators of 3d metals, HSE06 missed the measured gap, mostly an edge of absorption, by 0.7 eV on average, and was usually too wide.", "The remaining notes are on the crystal's structure and ground state.", "In our tests on oxides, the gap in r²SCAN with a U missed measured ones by 0.5 eV on average, and was about as often too wide as too narrow.", "With spin–orbit coupling a gap in r²SCAN+U is usually too narrow, so it needn't be nearer the real one than the gap without.", "r²SCAN+U can choose the wrong magnetic order, or give one to a crystal that really has none."], "caution": "Some of these results are doubtful; see the notes after them.", "values": {"refractive_index_at_long_wavelengths": 2.27, "electronic_permittivity": 5.16, "refractive_index_at_589_nm": 2.41, "abbe_number": null, "onset_of_direct_absorption_at_1_per_μm_eV": 3.15, "onset_above_band_gap_eV": 0.72, "onset_of_direct_absorption_at_10_per_μm_eV": 3.57, "direct_absorption_at_589_nm_per_μm": 0, "efficiency_of_an_ideal_solar_cell_0.5_μm_thick_by_direct_absorption_percent": 3.0}, "structure": {"cell": {"a": 8.105}, "sites": [["K", "8c", 0.25, 0.25, 0.25], ["Fe", "4a", 0, 0, 0], ["Np", "4b", 0.5, 0.5, 0.5], ["O", "24e", 0.2508, 0, 0]], "relaxed_in": "r²SCAN+U (U = 2.5 eV on Fe)", "starting_structure": "a calculated one from the Alexandria database"}, "ground_state": {"method": "r²SCAN+U", "program": "dft", "energy_above_hull_meV_per_atom": 44, "magnetic_order": "antiferromagnetic"}, "notes_on_the_results": {"notes": ["Every transition is moved up by 1.63 eV, which makes the least direct gap 2.44 eV, as in HSE06. That is also its band gap, to within 0.02 eV.", "The transition across r²SCAN+U's least direct gap is forbidden or nearly so: its Kane energy 2|p|²/m is under 0.01 eV. No transition at that point up to 3.0 eV higher has a mean Kane energy of 1 eV.", "Direct absorption that is under 1 per μm, but can still matter in a thick piece, begins at the least direct gap of 2.44 eV.", "Up to 9 eV, the mean ε₂, smoothed by 0.1 eV, has peaks of 7.0 at 3.9 eV, 5.5 at 4.6 eV and 7.4 at 6.0 eV.", "The mean index rises by 0.1304 from 656 to 486 nm, for an Abbe number of 10.8, which doesn't count, since the crystal absorbs at or near those wavelengths.", "Sunlight (AM1.5G) offers 7.1 mA/cm² above the band gap of 2.43 eV, of which a film 500 nm thick on a mirror, with no reflection at its front, absorbs 1.6. With only the radiative loss of a perfect absorber with that gap, a film's efficiency would be 3.0%. That is as uncertain as the absorption near the edge.", "The shift exceeds the gap that it corrects, so the strength of the absorption near the edge is uncertain. Where that absorption is strong, the index is uncertain too, even at long wavelengths. In a magnet one shift for all transitions is crude, and those within an ion's own shell, which colour many such crystals, are missing. Its magnetic order, with its orbitals, has less symmetry than the given structure, and so adds to any difference between polarisations. Domains, or warmth, would average that part out. If p, d or f levels of Np form a band edge, spin–orbit coupling mixes them, which can brighten a weak or forbidden transition, though not one that parity forbids. r²SCAN+U misplaces the f levels of Np, so the transitions from or to them are unreliable.", "The order of its spins splits polarisations that the given structure makes alike, so the spread of the onsets is unsure, and the birefringence may owe something to that order."]}, "run_times": {"this_property": ["HSE06 single point with band energies (20 atoms, 32 k-points, bands at 1 k-point, spin-polarised): 2.5 min on 16 vCPUs (AMD EPYC).", "r²SCAN+U single point with independent-particle optics, 2 runs (20 atoms, 216 k-points, spin-polarised): 67 s (1 k-point for the optics, 60 empty bands) and 5.9 min (93 empty bands, k·p interpolation between the k-points) on 16 vCPUs.", "Together these used 2.5 vCPU-hours."]}}